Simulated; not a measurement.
{"material": "amorphous Hf₀.₈Al₀.₂O₁.₉ on monolayer MoTe₂", "family": "amorphous insulators on monolayer channels", "design": {"channel": "MoTe2", "host": "Hf", "guest": "Al", "share": 0.2, "nitrogen": 0}, "what": "one periodic stack of amorphous Hf₀.₈Al₀.₂O₁.₉ and monolayer MoTe₂, with two interfaces", "formula": "Al10Hf40Mo12H8O99Te24", "method": "A stack is periodic, with one perfect trigonal prismatic sheet of 12 formula units between the two faces of a film of the insulator. The film was melted and quenched alone by the learned potential PET-MAD, with every mass set to 25 u, and four hydrogens on each face, which extra anions balance (two H₂O in an oxide). Restraints kept it within 21 Å, the anions apart, and each hydrogen on an anion near its face. That potential, with D3's dispersion, laid the sheet on the film and set the stack's height. Then r²SCAN+rVV10 relaxed its atoms for up to about eight steps at Γ, and r²SCAN at one other k-point lined up the sheet and the film's middle by the potentials at their atoms. The insulator's edges are medians over 6 cells of the glass alone, which PET-MAD quenched and r²SCAN relaxed. They are from PBE0 with 1/ε∞ of exact exchange, in one snapshot of PET-MAD's zero-point and 300 K vibrations. The sheet is cut from the 2H crystal, as r²SCAN+rVV10 relaxes that. Its edges are the free sheet's in HSE06, each moved as spin–orbit coupling moves r²SCAN's. The code is our DFT code, but for the crystal, the spin–orbit shifts and the glass's ε∞, which are VASP's.", "check_against_measurements": {"summary": "This method failed its check, against 20 barriers for holes by photoemission on MoS₂ and WS₂ of one or more layers. A change of insulator was 1.31 eV off (root mean square), where 0.5 was allowed and predicting no change gives 1.28. The values were 1.0 eV off, and the worst, one each of TiO₂ and ZnO, 2.5 eV. Three changes of channel on silica were 0.95 eV off, against 0.57. Six conduction edges by internal photoemission were from 0.4 eV too low to 1.4 eV too high. These figures are from before hydrogen was tethered to the anions in the melt. The channel's gap, which the barrier for electrons subtracts, is unchecked, as are the density, the permittivity and the bonds.", "properties": {}}, "caveats": ["The barriers rest on the dipoles of the film's faces, which the potential and the assumed amount of hydrogen set, and the standard errors leave that out. The potential feels no long-range field, and nothing keeps a film unpolarised. So a stack's barriers are for the film's middle, between faces whose own can differ by 2 eV. An insulator that is grown on a sheet may meet it quite differently, and its screening of the sheet's gap isn't included.", "A stack has a gap if r²SCAN gives it over 0.3 eV at its one k-point. The others are averaged in, and the mean is unsound if they are the majority.", "By our own rule, a cell is partly crystallised if its cations' strongest Bragg peak is over half a perfect crystal's. Glassy ones have 0.15 to 0.4 of it, and some lie between.", "The hybrid's gaps of these glasses can miss those of real films by about 2 eV either way. Silica's is 9.9 eV against a measured 8.9 (Afanas'ev and Stesmans, 2000).", "The quick quench leaves defects in some films, such as molecules of water, or silicon with under four anions."], "this_stack": {"electron_barrier_ev": 1.963, "hole_barrier_ev": 3.053, "r2scan_gap_at_one_k_point_ev": 1.517}, "mean_of_all_stacks": {"electron_barrier_ev": 1.802, "hole_barrier_ev": 3.215, "percent_with_a_gap": 100.0}, "partly_crystallised": false, "strongest_bragg_peak_of_the_cations": 0.142, "closest_pair_across_without_hydrogen": {"atoms": "Te–O", "angstrom": 3.24}, "hydrogens_on_no_anion": 0, "oxygens_with_two_or_more_hydrogens": 0, "quench_ps": 13.8, "structure_from_learned_potential": {"lattice_angstrom": [[12.271, 0.0, 0.0], [-6.135, 10.627, 0.0], [0.0, 0.0, 24.33]], "sites_fractional": [["Mo", 0.1803, 0.6583, 0.067], ["Te", 0.8475, 0.3255, 0.9936], ["Te", 0.8468, 0.322, 0.1418], ["Mo", 0.3466, 0.991, 0.0671], ["Te", 0.012, 0.6562, 0.9941], ["Te", 0.0152, 0.6586, 0.1419], ["Mo", 0.1793, 0.1569, 0.0673], ["Te", 0.847, 0.8213, 0.9939], ["Te", 0.848, 0.8262, 0.1416], ["Mo", 0.3475, 0.491, 0.0676], ["Te", 0.0139, 0.1575, 0.9925], ["Te", 0.0119, 0.1559, 0.1407], ["Mo", 0.5123, 0.8228, 0.066], ["Te", 0.1805, 0.4907, 0.9938], ["Te", 0.1806, 0.4921, 0.14], ["Mo", 0.5128, 0.3232, 0.0691], ["Te", 0.1794, 0.9903, 0.9933], ["Te", 0.1809, 0.9915, 0.1414], ["Mo", 0.6804, 0.6582, 0.0691], ["Te", 0.3476, 0.3242, 0.994], ["Te", 0.3446, 0.3232, 0.142], ["Mo", 0.8473, 0.9902, 0.066], ["Te", 0.5146, 0.6561, 0.9932], ["Te", 0.5123, 0.6584, 0.1415], ["Mo", 0.6808, 0.1574, 0.0668], ["Te", 0.3458, 0.8241, 0.9927], ["Te", 0.3473, 0.8245, 0.1406], ["Mo", 0.8481, 0.4905, 0.0693], ["Te", 0.5138, 0.1585, 0.9937], ["Te", 0.5142, 0.1556, 0.1415], ["Mo", 0.0142, 0.8245, 0.0679], ["Te", 0.6813, 0.4906, 0.9972], ["Te", 0.6803, 0.4906, 0.1426], ["Mo", 0.013, 0.3232, 0.067], ["Te", 0.6801, 0.9907, 0.9924], ["Te", 0.6791, 0.9877, 0.1386], ["O", 0.548, 0.7458, 0.7277], ["Hf", 0.3074, 0.3491, 0.3951], ["O", 0.4056, 0.6276, 0.5046], ["O", 0.3116, 0.2734, 0.4728], ["O", 0.4021, 0.5864, 0.6408], ["O", 0.9113, 0.976, 0.5882], ["Hf", 0.8686, 0.637, 0.6314], ["O", 0.9432, 0.6261, 0.5103], ["O", 0.661, 0.5677, 0.3408], ["O", 0.7518, 0.5442, 0.6948], ["O", 0.7187, 0.826, 0.8679], ["Hf", 0.6776, 0.1871, 0.3164], ["O", 0.8466, 0.3557, 0.6848], ["O", 0.7125, 0.8842, 0.6466], ["O", 0.6965, 0.4782, 0.4968], ["Al", 0.0207, 0.6508, 0.762], ["O", 0.1151, 0.4441, 0.6524], ["Hf", 0.1457, 0.7293, 0.5008], ["O", 0.9878, 0.4117, 0.5415], ["O", 0.5137, 0.4397, 0.4233], ["O", 0.0472, 0.7761, 0.5966], ["Al", 0.8209, 0.6042, 0.3562], ["Hf", 0.1424, 0.7735, 0.3539], ["Hf", 0.0328, 0.3633, 0.4647], ["O", 0.0318, 0.3987, 0.3789], ["O", 0.7252, 0.9321, 0.5299], ["O", 0.5685, 0.7219, 0.576], ["O", 0.6485, 0.6286, 0.7894], ["O", 0.6601, 0.7972, 0.3416], ["Hf", 0.5075, 0.3617, 0.4975], ["Al", 0.9061, 0.4387, 0.3656], ["O", 0.8726, 0.1785, 0.4719], ["O", 0.718, 0.2459, 0.5284], ["O", 0.6535, 0.976, 0.4212], ["O", 0.1292, 0.034, 0.418], ["Hf", 0.2818, 0.0848, 0.4623], ["O", 0.6555, 0.7005, 0.4665], ["Hf", 0.1875, 0.7668, 0.6468], ["O", 0.3358, 0.7894, 0.4801], ["O", 0.077, 0.9825, 0.6521], ["Hf", 0.9809, 0.2601, 0.3228], ["O", 0.8604, 0.3369, 0.3047], ["O", 0.1361, 0.2408, 0.3571], ["O", 0.0989, 0.7921, 0.4317], ["Hf", 0.8401, 0.4387, 0.5155], ["Hf", 0.8765, 0.1086, 0.5467], ["O", 0.3639, 0.1574, 0.7057], ["O", 0.6415, 0.4703, 0.8762], ["O", 0.3354, 0.984, 0.407], ["O", 0.0086, 0.1704, 0.8342], ["Hf", 0.5668, 0.362, 0.3587], ["O", 0.3116, 0.943, 0.619], ["O", 0.7365, 0.244, 0.791], ["O", 0.4112, 0.3704, 0.3183], ["O", 0.8149, 0.0965, 0.7159], ["O", 0.5329, 0.1286, 0.6045], ["O", 0.4482, 0.1771, 0.5088], ["Hf", 0.2347, 0.2876, 0.5491], ["O", 0.7982, 0.1541, 0.3662], ["Hf", 0.3223, 0.8722, 0.7891], ["Hf", 0.0541, 0.9351, 0.5675], ["Hf", 0.3029, 0.6123, 0.435], ["O", 0.9059, 0.9492, 0.3999], ["Hf", 0.774, 0.9681, 0.3658], ["O", 0.4611, 0.5783, 0.8482], ["O", 0.7574, 0.4403, 0.3621], ["O", 0.3942, 0.7544, 0.815], ["Hf", 0.6634, 0.0783, 0.7546], ["Hf", 0.8129, 0.6903, 0.7502], ["O", 0.8539, 0.7021, 0.4128], ["O", 0.7892, 0.7117, 0.5753], ["O", 0.3205, 0.3164, 0.7937], ["Hf", 0.7303, 0.3728, 0.7457], ["Hf", 0.3737, 0.0677, 0.331], ["Hf", 0.4237, 0.9986, 0.5481], ["O", 0.4433, 0.4333, 0.552], ["O", 0.3054, 0.7086, 0.6756], ["O", 0.5373, 0.2303, 0.2982], ["O", 0.5121, 0.0121, 0.3364], ["O", 0.2816, 0.7345, 0.3762], ["O", 0.8403, 0.1883, 0.6103], ["O", 0.9858, 0.9356, 0.8573], ["Hf", 0.5794, 0.6503, 0.3905], ["O", 0.4887, 0.7576, 0.4212], ["O", 0.9733, 0.6063, 0.3431], ["O", 0.1678, 0.6536, 0.5783], ["O", 0.2323, 0.1094, 0.2955], ["Al", 0.2695, 0.5483, 0.682], ["O", 0.2575, 0.2625, 0.6264], ["Hf", 0.8735, 0.9918, 0.8307], ["O", 0.2553, 0.9017, 0.3007], ["O", 0.2645, 0.8866, 0.7174], ["Hf", 0.3585, 0.1595, 0.7902], ["O", 0.0316, 0.8646, 0.3438], ["Hf", 0.1546, 0.3304, 0.8054], ["O", 0.1673, 0.075, 0.7697], ["O", 0.5301, 0.0091, 0.4816], ["O", 0.0563, 0.2322, 0.5291], ["Hf", 0.7214, 0.2599, 0.618], ["O", 0.8546, 0.8985, 0.7604], ["O", 0.0664, 0.3304, 0.2531], ["Al", 0.7376, 0.8291, 0.582], ["O", 0.6198, 0.2254, 0.3987], ["Hf", 0.5367, 0.8162, 0.5073], ["O", 0.6233, 0.2045, 0.6944], ["O", 0.4791, 0.8736, 0.5766], ["O", 0.0311, 0.3483, 0.7607], ["O", 0.3873, 0.5396, 0.3794], ["Hf", 0.9607, 0.2815, 0.6909], ["O", 0.2413, 0.4564, 0.5623], ["O", 0.2061, 0.4781, 0.8529], ["Al", 0.1258, 0.4925, 0.5823], ["O", 0.3815, 0.2089, 0.3875], ["O", 0.7922, 0.4497, 0.5977], ["O", 0.2712, 0.5136, 0.7509], ["O", 0.0202, 0.6549, 0.688], ["O", 0.8672, 0.3816, 0.4404], ["O", 0.5564, 0.3434, 0.7688], ["Hf", 0.1914, 0.1406, 0.6855], ["Hf", 0.8848, 0.9685, 0.6825], ["O", 0.2118, 0.4109, 0.4463], ["Hf", 0.5683, 0.7562, 0.8054], ["Hf", 0.0646, 0.0455, 0.3419], ["O", 0.6981, 0.096, 0.2541], ["O", 0.4303, 0.2569, 0.8638], ["Hf", 0.5158, 0.4466, 0.8201], ["O", 0.2456, 0.9598, 0.8294], ["O", 0.6709, 0.9556, 0.8074], ["Al", 0.0912, 0.9335, 0.8102], ["Al", 0.2535, 0.6006, 0.8042], ["O", 0.2403, 0.9286, 0.5164], ["Al", 0.4169, 0.5628, 0.5689], ["O", 0.9566, 0.8567, 0.496], ["Hf", 0.5111, 0.7881, 0.6535], ["O", 0.1616, 0.6745, 0.7913], ["Al", 0.9926, 0.8635, 0.4212], ["Hf", 0.4392, 0.0509, 0.6796], ["O", 0.1828, 0.0955, 0.537], ["O", 0.8626, 0.5454, 0.7814], ["Hf", 0.4489, 0.9009, 0.4054], ["O", 0.9248, 0.0701, 0.3084], ["O", 0.1279, 0.5678, 0.4653], ["O", 0.0342, 0.1573, 0.691], ["O", 0.5287, 0.9506, 0.6955], ["O", 0.0034, 0.7838, 0.7784], ["Hf", 0.7978, 0.6759, 0.4924], ["O", 0.8603, 0.7791, 0.677], ["Hf", 0.7017, 0.1594, 0.449], ["O", 0.4634, 0.0542, 0.7764], ["H", 0.2756, 0.2005, 0.2912], ["H", 0.7734, 0.1321, 0.2323], ["H", 0.4309, 0.443, 0.2962], ["H", 0.0519, 0.3901, 0.2336], ["H", 0.4966, 0.2546, 0.8842], ["H", 0.3766, 0.546, 0.8636], ["H", 0.7299, 0.5265, 0.8706], ["H", 0.7399, 0.7684, 0.8853]]}, "structure_after_r2scan": {"lattice_angstrom": [[12.271, 0.0, 0.0], [-6.135, 10.627, 0.0], [0.0, 0.0, 24.33]], "sites_fractional": [["Mo", 0.2284, 0.6748, 0.0695], ["Te", 0.8962, 0.3256, 0.992], ["Te", 0.8926, 0.3218, 0.1463], ["Mo", 0.4101, 0.9912, 0.0687], ["Te", 0.0612, 0.6572, 0.9925], ["Te", 0.0623, 0.6583, 0.1474], ["Mo", 0.2275, 0.1726, 0.0698], ["Te", 0.8936, 0.8213, 0.9926], ["Te", 0.8961, 0.8259, 0.1471], ["Mo", 0.4099, 0.491, 0.071], ["Te", 0.0627, 0.1585, 0.9919], ["Te", 0.0606, 0.1563, 0.1467], ["Mo", 0.5451, 0.8081, 0.0688], ["Te", 0.2288, 0.4916, 0.0028], ["Te", 0.2267, 0.4919, 0.1367], ["Mo", 0.5457, 0.3092, 0.0701], ["Te", 0.2271, 0.9908, 0.0019], ["Te", 0.2286, 0.9909, 0.1371], ["Mo", 0.7282, 0.6734, 0.071], ["Te", 0.3943, 0.3261, 0.9935], ["Te", 0.3937, 0.3231, 0.1476], ["Mo", 0.9118, 0.9907, 0.0684], ["Te", 0.5611, 0.6554, 0.9934], ["Te", 0.561, 0.659, 0.1476], ["Mo", 0.728, 0.1736, 0.0683], ["Te", 0.3945, 0.8242, 0.9916], ["Te", 0.3957, 0.8259, 0.1465], ["Mo", 0.9117, 0.4911, 0.0704], ["Te", 0.561, 0.1594, 0.9918], ["Te", 0.5613, 0.1569, 0.146], ["Mo", 0.0459, 0.8084, 0.0698], ["Te", 0.7302, 0.4918, 0.0043], ["Te", 0.7285, 0.4906, 0.1381], ["Mo", 0.0453, 0.3078, 0.0696], ["Te", 0.7288, 0.9912, 0.0007], ["Te", 0.7295, 0.9905, 0.1341], ["O", 0.5388, 0.7462, 0.7248], ["Hf", 0.2936, 0.3503, 0.3935], ["O", 0.3956, 0.6295, 0.5025], ["O", 0.3012, 0.2783, 0.47], ["O", 0.3885, 0.5889, 0.6385], ["O", 0.9095, 0.9736, 0.5938], ["Hf", 0.8594, 0.6364, 0.6304], ["O", 0.9271, 0.6255, 0.5101], ["O", 0.6499, 0.5728, 0.337], ["O", 0.743, 0.5464, 0.6936], ["O", 0.7075, 0.8244, 0.8675], ["Hf", 0.6591, 0.1789, 0.3153], ["O", 0.8384, 0.3515, 0.6834], ["O", 0.6989, 0.8853, 0.645], ["O", 0.6843, 0.4811, 0.4968], ["Al", 0.011, 0.6517, 0.7614], ["O", 0.1052, 0.4431, 0.6511], ["Hf", 0.1313, 0.7308, 0.5019], ["O", 0.9736, 0.4122, 0.5422], ["O", 0.5043, 0.4433, 0.4203], ["O", 0.0395, 0.7718, 0.5926], ["Al", 0.8103, 0.6117, 0.3553], ["Hf", 0.133, 0.7819, 0.3541], ["Hf", 0.019, 0.3621, 0.4655], ["O", 0.0125, 0.3935, 0.3797], ["O", 0.7324, 0.9226, 0.5286], ["O", 0.5614, 0.7178, 0.5755], ["O", 0.638, 0.6283, 0.7876], ["O", 0.6529, 0.8046, 0.3445], ["Hf", 0.495, 0.3671, 0.4961], ["Al", 0.89, 0.4413, 0.3673], ["O", 0.8555, 0.1767, 0.4744], ["O", 0.7016, 0.2469, 0.5275], ["O", 0.6367, 0.9683, 0.4366], ["O", 0.1181, 0.0382, 0.4207], ["Hf", 0.2756, 0.0882, 0.4607], ["O", 0.6394, 0.7029, 0.4652], ["Hf", 0.1768, 0.7676, 0.6461], ["O", 0.3214, 0.7952, 0.4793], ["O", 0.1055, 0.985, 0.6474], ["Hf", 0.9588, 0.2594, 0.3216], ["O", 0.8395, 0.3354, 0.3088], ["O", 0.1205, 0.2411, 0.3586], ["O", 0.0806, 0.7882, 0.4335], ["Hf", 0.8263, 0.4397, 0.5155], ["Hf", 0.8712, 0.1032, 0.5457], ["O", 0.3577, 0.1595, 0.7052], ["O", 0.6233, 0.473, 0.8808], ["O", 0.297, 0.9675, 0.399], ["O", 0.9968, 0.1699, 0.8345], ["Hf", 0.5563, 0.3619, 0.3567], ["O", 0.311, 0.934, 0.6158], ["O", 0.726, 0.2452, 0.7903], ["O", 0.396, 0.3672, 0.3171], ["O", 0.8022, 0.0951, 0.715], ["O", 0.5253, 0.1244, 0.6029], ["O", 0.4331, 0.1883, 0.5129], ["Hf", 0.2261, 0.2893, 0.5478], ["O", 0.7704, 0.1464, 0.3712], ["Hf", 0.3138, 0.8715, 0.7868], ["Hf", 0.0543, 0.9388, 0.5668], ["Hf", 0.2879, 0.6115, 0.4345], ["O", 0.8945, 0.9525, 0.4053], ["Hf", 0.7593, 0.9694, 0.3748], ["O", 0.4504, 0.5794, 0.8463], ["O", 0.7466, 0.4511, 0.3664], ["O", 0.3855, 0.7538, 0.8123], ["Hf", 0.6507, 0.0789, 0.7545], ["Hf", 0.8037, 0.6911, 0.7492], ["O", 0.8382, 0.7075, 0.4124], ["O", 0.7769, 0.7064, 0.5756], ["O", 0.3123, 0.3164, 0.7952], ["Hf", 0.7213, 0.3728, 0.7435], ["Hf", 0.3553, 0.0645, 0.3268], ["Hf", 0.4181, 0.9964, 0.5444], ["O", 0.4308, 0.4357, 0.5512], ["O", 0.2946, 0.7095, 0.6761], ["O", 0.5237, 0.2275, 0.296], ["O", 0.4962, 0.0096, 0.3392], ["O", 0.2627, 0.7301, 0.3765], ["O", 0.829, 0.1824, 0.6077], ["O", 0.9779, 0.937, 0.8557], ["Hf", 0.5652, 0.6477, 0.3876], ["O", 0.4729, 0.7565, 0.4178], ["O", 0.9622, 0.6112, 0.3443], ["O", 0.1607, 0.6539, 0.5785], ["O", 0.2142, 0.1095, 0.2969], ["Al", 0.2582, 0.5487, 0.6814], ["O", 0.2458, 0.2664, 0.6258], ["Hf", 0.8626, 0.9902, 0.8322], ["O", 0.241, 0.8992, 0.2953], ["O", 0.2561, 0.8892, 0.7156], ["Hf", 0.3493, 0.1582, 0.7895], ["O", 0.0217, 0.8706, 0.3461], ["Hf", 0.1452, 0.329, 0.8066], ["O", 0.1573, 0.0768, 0.7684], ["O", 0.496, 0.0373, 0.4683], ["O", 0.0468, 0.2342, 0.5279], ["Hf", 0.7124, 0.2568, 0.6162], ["O", 0.8385, 0.8957, 0.7613], ["O", 0.0614, 0.3346, 0.2574], ["Al", 0.7314, 0.8246, 0.5842], ["O", 0.6123, 0.2342, 0.3943], ["Hf", 0.5475, 0.8102, 0.5006], ["O", 0.6137, 0.205, 0.6929], ["O", 0.4927, 0.8863, 0.5658], ["O", 0.0239, 0.3402, 0.7577], ["O", 0.3732, 0.5395, 0.3777], ["Hf", 0.9528, 0.2783, 0.6879], ["O", 0.2291, 0.4573, 0.5595], ["O", 0.1933, 0.478, 0.852], ["Al", 0.1147, 0.4929, 0.581], ["O", 0.373, 0.2069, 0.3874], ["O", 0.7817, 0.4482, 0.5982], ["O", 0.2611, 0.5128, 0.7499], ["O", 0.0087, 0.6563, 0.6874], ["O", 0.8514, 0.3795, 0.4414], ["O", 0.5518, 0.3493, 0.768], ["Hf", 0.1852, 0.1412, 0.6838], ["Hf", 0.8643, 0.968, 0.6841], ["O", 0.1974, 0.412, 0.4443], ["Hf", 0.5598, 0.7563, 0.8033], ["Hf", 0.0487, 0.0495, 0.3453], ["O", 0.7084, 0.1003, 0.259], ["O", 0.4256, 0.2528, 0.862], ["Hf", 0.5073, 0.4475, 0.8201], ["O", 0.2374, 0.9604, 0.8264], ["O", 0.6585, 0.955, 0.8059], ["Al", 0.0829, 0.9347, 0.8087], ["Al", 0.2443, 0.6005, 0.803], ["O", 0.2286, 0.9326, 0.5165], ["Al", 0.4049, 0.5646, 0.5671], ["O", 0.945, 0.8562, 0.4977], ["Hf", 0.5003, 0.7881, 0.6513], ["O", 0.1527, 0.675, 0.7894], ["Al", 0.9829, 0.8664, 0.4234], ["Hf", 0.4297, 0.0509, 0.6769], ["O", 0.1718, 0.1003, 0.5336], ["O", 0.8534, 0.5449, 0.7799], ["Hf", 0.426, 0.8974, 0.4072], ["O", 0.904, 0.0688, 0.3147], ["O", 0.1146, 0.5675, 0.4668], ["O", 0.0197, 0.1468, 0.6859], ["O", 0.5177, 0.9503, 0.6938], ["O", 0.9936, 0.7845, 0.7777], ["Hf", 0.7866, 0.6774, 0.492], ["O", 0.8549, 0.784, 0.6764], ["Hf", 0.6856, 0.1648, 0.4486], ["O", 0.4557, 0.0536, 0.7751], ["H", 0.2579, 0.2004, 0.291], ["H", 0.7335, 0.057, 0.2335], ["H", 0.4131, 0.437, 0.2935], ["H", 0.0929, 0.41, 0.2359], ["H", 0.4949, 0.2556, 0.8821], ["H", 0.3682, 0.5489, 0.8635], ["H", 0.7138, 0.5165, 0.8797], ["H", 0.7226, 0.7646, 0.8869]]}, "definitions": "The barrier for holes is the channel's valence edge less the insulator's, and that for electrons is the insulator's conduction edge less the channel's. By our own rule, the glass's valence edge passes over one filled level for every 20 anions, which in oxides usually puts it 0.2 to 0.7 eV under the highest, and with nitrogen can put it further. Its conduction edge passes over up to as many empty levels that are spread over fewer than ten atoms.", "run_times": ["r²SCAN and HSE06 on the channel in our DFT code, 2 runs (3 to 12 atoms): 17 to 235 s each on 16 vCPUs (AMD EPYC, Intel Xeon).", "melt, quench and vibrations of the glass with PET-MAD, 6 runs (116 atoms): 1,861 to 2,797 s each on 4 vCPUs (AMD EPYC).", "r²SCAN relaxation of the glass in our DFT code, 6 runs (116 atoms): 190 to 754 s each on 16 vCPUs (AMD EPYC, Intel Xeon).", "levels of the glass in our DFT code, once with HSE06 and twice with dielectric-dependent PBE0, 6 runs (116 atoms): 586 to 992 s each on 16 vCPUs (AMD EPYC, Intel Xeon).", "melt and quench of the film with PET-MAD, 16 runs (157 atoms): 2,080 to 4,168 s each on 4 vCPUs (AMD EPYC).", "relaxation of the sheet on the film with PET-MAD and D3, 16 runs (193 atoms): 593 to 836 s each on 4 vCPUs (AMD EPYC).", "r²SCAN+rVV10 relaxation of the stack in our DFT code, 16 runs (193 atoms): 154 to 281 s each on 16 vCPUs (AMD EPYC, Intel Xeon)."]}